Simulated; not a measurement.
{"material": "amorphous Si₀.₉Lu₀.₁O₁.₉₅ on GaN", "family": "amorphous insulators on GaN and silicon carbide", "design": {"channel": "GaN", "host": "Si", "guest": "Lu", "share": 0.1, "nitrogen": 0}, "what": "one cell of amorphous Si₀.₉Lu₀.₁O₁.₉₅", "formula": "Lu4O76Si35", "method": "Quenched from the melt with the learned potential PET-MAD, which also gave the vibrations, and relaxed with its cell in r²SCAN (our DFT code). The gap with vibrations is from one snapshot, so its difference from the gap at rest is noisy. A gap is at Γ. It passes over one filled level for every 20 anions, and up to as many empty ones that are spread over fewer than ten atoms. The optical permittivity is from r²SCAN in VASP.", "check_against_measurements": {"summary": "Barriers for holes were compared with 18 photoemission values from three groups, mostly of simple oxides on GaN. A change of insulator within one group's values was 0.63 eV off, against 1.03 eV for predicting no change, but among the metal oxides alone it was hardly better than predicting no change. Barriers for electrons failed the same check (1.6 eV off, no better than no change), and oxynitrides, the interface's own dipole and the other properties are unchecked.", "properties": {"barrier for holes": {"bar": "missed, with an error in a change of 0.63 eV, where 0.5 was allowed and predicting no change gives 1.03", "least_change_taken_as_resolved": "0.65 eV"}}, "failed": {"barrier for electrons": "an error in a change of 1.63 eV, against a bar of 0.50 and 1.60 for predicting no change"}}, "known_limit": "Against 12 measured cases on GaN and SiC, ten of this method's conduction edges were within about 0.8 eV, as often high as low. MgO's was about 3 eV too low, and that of an oxide of Al and Ti 1.5 eV too high. So a change in the barrier for electrons between insulators was no better than predicting none.", "caveats": ["By our own rule, a cell is partly crystallised if its cations' strongest Bragg peak is over half a perfect crystal's. Glassy ones have 0.15 to 0.4 of it, and some lie between.", "The hybrid's gaps of these glasses can miss those of real films by about 2 eV either way. Silica's is 9.9 eV against a measured 8.9 (Afanas'ev and Stesmans, 2000), and MgO's barriers on GaN are 2.3 eV for holes and 0.1 for electrons, against a measured 1.2 and 2.8 (Supardan and colleagues, 2019)."], "quench_ps": 13.8, "partly_crystallised": false, "density_g_cm3": 2.639, "optical_permittivity_zz": 2.178, "gap_ev": {"r2scan": 5.796, "hse06": 6.892, "dielectric_dependent_pbe0": 9.798, "dielectric_dependent_pbe0_with_vibrations": 8.832}, "cations": {"Lu": {"anions_around": 6.0, "median_bond_angstrom": 2.275}, "Si": {"anions_around": 4.029, "median_bond_angstrom": 1.621}}, "largest_force_left_ev_angstrom": 0.022, "structure_from_learned_potential": {"lattice_angstrom": [[12.127, 0.0, 0.0], [0.0, 12.127, 0.0], [0.0, 0.0, 12.127]], "sites_fractional": [["O", 0.1061, 0.9027, 0.6382], ["Lu", 0.2571, 0.5934, 0.0063], ["O", 0.5313, 0.01, 0.4578], ["O", 0.3271, 0.4422, 0.9815], ["Si", 0.9905, 0.4669, 0.6034], ["O", 0.8151, 0.7048, 0.77], ["Si", 0.987, 0.069, 0.8695], ["O", 0.7486, 0.6803, 0.5666], ["Si", 0.5544, 0.8362, 0.7308], ["O", 0.0969, 0.5171, 0.541], ["O", 0.1358, 0.5491, 0.8333], ["Si", 0.468, 0.1802, 0.8481], ["O", 0.9504, 0.1284, 0.755], ["Si", 0.773, 0.9858, 0.9586], ["O", 0.9436, 0.3563, 0.1191], ["O", 0.6152, 0.772, 0.8323], ["Si", 0.2061, 0.6562, 0.7821], ["Si", 0.2934, 0.0544, 0.2349], ["O", 0.8973, 0.9615, 0.621], ["Si", 0.2708, 0.6384, 0.3563], ["O", 0.5602, 0.157, 0.7554], ["O", 0.2829, 0.228, 0.9833], ["O", 0.6916, 0.0565, 0.8822], ["O", 0.9121, 0.5486, 0.0137], ["O", 0.6972, 0.9874, 0.3108], ["Si", 0.9917, 0.8804, 0.5739], ["O", 0.5642, 0.246, 0.3618], ["O", 0.8521, 0.5571, 0.381], ["Si", 0.1203, 0.8865, 0.7691], ["O", 0.7538, 0.1158, 0.6763], ["O", 0.5037, 0.3876, 0.5133], ["Si", 0.8893, 0.6455, 0.2901], ["O", 0.5067, 0.8803, 0.2839], ["O", 0.1706, 0.6915, 0.4333], ["O", 0.5877, 0.0993, 0.1633], ["O", 0.495, 0.2926, 0.1505], ["O", 0.8106, 0.6395, 0.1826], ["Si", 0.5825, 0.47, 0.4403], ["Si", 0.3781, 0.857, 0.3178], ["O", 0.3019, 0.9195, 0.2268], ["O", 0.555, 0.4542, 0.3067], ["Si", 0.5932, 0.9246, 0.3763], ["Si", 0.105, 0.5202, 0.2247], ["O", 0.3055, 0.5551, 0.4587], ["Lu", 0.0036, 0.0735, 0.129], ["Si", 0.3952, 0.0364, 0.4792], ["O", 0.6411, 0.8151, 0.4379], ["O", 0.7563, 0.6881, 0.9797], ["O", 0.0871, 0.9333, 0.0553], ["O", 0.73, 0.9611, 0.0821], ["O", 0.9091, 0.5581, 0.6536], ["Si", 0.992, 0.4458, 0.0323], ["O", 0.2341, 0.9495, 0.8031], ["O", 0.5746, 0.6006, 0.4705], ["Si", 0.1025, 0.418, 0.8153], ["Si", 0.8321, 0.4319, 0.4222], ["O", 0.9507, 0.7606, 0.0674], ["O", 0.0763, 0.1283, 0.9474], ["O", 0.3081, 0.6665, 0.8618], ["O", 0.8049, 0.1309, 0.1916], ["Si", 0.6583, 0.0676, 0.7527], ["Si", 0.1993, 0.6005, 0.5318], ["O", 0.2128, 0.348, 0.8164], ["Si", 0.5011, 0.3332, 0.2764], ["Si", 0.0755, 0.8096, 0.1031], ["O", 0.4179, 0.3008, 0.833], ["O", 0.0349, 0.3934, 0.7041], ["O", 0.9041, 0.1512, 0.5259], ["O", 0.5518, 0.7554, 0.625], ["O", 0.6239, 0.9479, 0.7047], ["O", 0.3778, 0.0792, 0.8314], ["O", 0.1686, 0.7251, 0.0684], ["O", 0.1204, 0.7577, 0.7974], ["Si", 0.7052, 0.0453, 0.1854], ["Si", 0.984, 0.8667, 0.3235], ["O", 0.3577, 0.7243, 0.3084], ["O", 0.9392, 0.9829, 0.2746], ["O", 0.4169, 0.1728, 0.5204], ["O", 0.7077, 0.4259, 0.4635], ["O", 0.8585, 0.3414, 0.3241], ["Si", 0.4912, 0.1661, 0.1039], ["O", 0.9193, 0.3974, 0.5163], ["Si", 0.9704, 0.3262, 0.2476], ["Lu", 0.8697, 0.1255, 0.3587], ["O", 0.0225, 0.3883, 0.9184], ["Si", 0.8598, 0.6633, 0.0598], ["O", 0.1068, 0.4941, 0.0907], ["Si", 0.627, 0.7128, 0.523], ["O", 0.0223, 0.9451, 0.8348], ["O", 0.8887, 0.0559, 0.9656], ["O", 0.9495, 0.7568, 0.5988], ["O", 0.7989, 0.8755, 0.8921], ["Si", 0.8539, 0.678, 0.6465], ["O", 0.356, 0.9035, 0.4401], ["O", 0.2271, 0.5656, 0.2507], ["Si", 0.3521, 0.9803, 0.7401], ["O", 0.3845, 0.3235, 0.3457], ["O", 0.0002, 0.1995, 0.2643], ["O", 0.5122, 0.1648, 0.9734], ["O", 0.0117, 0.6094, 0.2495], ["Si", 0.7432, 0.7578, 0.8674], ["O", 0.2332, 0.6425, 0.6521], ["O", 0.0759, 0.823, 0.2393], ["Lu", 0.2351, 0.0701, 0.9916], ["O", 0.8917, 0.7691, 0.3377], ["O", 0.3508, 0.0106, 0.6126], ["Si", 0.8809, 0.0943, 0.6417], ["O", 0.3798, 0.0964, 0.1345], ["O", 0.0218, 0.8988, 0.4467], ["O", 0.1811, 0.0909, 0.1719], ["Si", 0.4602, 0.2738, 0.4509], ["O", 0.3305, 0.0881, 0.3581], ["O", 0.0695, 0.4077, 0.287], ["Si", 0.3108, 0.3339, 0.9102], ["O", 0.4321, 0.8757, 0.7644]]}, "structure_after_r2scan": {"lattice_angstrom": [[12.688, 0.043, 0.0], [0.043, 12.188, -0.237], [0.0, -0.237, 11.799]], "sites_fractional": [["O", 0.1012, 0.8807, 0.6356], ["Lu", 0.2732, 0.5936, 0.0365], ["O", 0.5258, 0.985, 0.4613], ["O", 0.3143, 0.4402, 0.9752], ["Si", 0.9902, 0.4851, 0.6036], ["O", 0.8082, 0.7422, 0.7553], ["Si", 0.9898, 0.0747, 0.8768], ["O", 0.7485, 0.6621, 0.5616], ["Si", 0.56, 0.8389, 0.7424], ["O", 0.091, 0.541, 0.5456], ["O", 0.1309, 0.5473, 0.8179], ["Si", 0.4646, 0.1741, 0.8473], ["O", 0.9417, 0.1375, 0.7697], ["Si", 0.7802, 0.0074, 0.9731], ["O", 0.9368, 0.3812, 0.1024], ["O", 0.6178, 0.7813, 0.8492], ["Si", 0.2004, 0.6568, 0.7956], ["Si", 0.2989, 0.0393, 0.2338], ["O", 0.9083, 0.9717, 0.6227], ["Si", 0.2667, 0.6325, 0.3589], ["O", 0.5614, 0.1523, 0.7609], ["O", 0.2734, 0.2271, 0.9725], ["O", 0.7063, 0.0798, 0.8937], ["O", 0.9325, 0.5566, 0.9754], ["O", 0.6776, 0.9542, 0.3067], ["Si", 0.9894, 0.8815, 0.5695], ["O", 0.5564, 0.2288, 0.3642], ["O", 0.8461, 0.5692, 0.3651], ["Si", 0.1216, 0.8838, 0.7705], ["O", 0.7541, 0.1099, 0.6796], ["O", 0.5247, 0.3705, 0.5282], ["Si", 0.8981, 0.653, 0.2797], ["O", 0.4997, 0.8498, 0.2813], ["O", 0.1766, 0.6999, 0.4354], ["O", 0.5677, 0.0789, 0.1694], ["O", 0.4783, 0.2778, 0.1578], ["O", 0.8401, 0.637, 0.1595], ["Si", 0.5882, 0.4558, 0.4479], ["Si", 0.3757, 0.8399, 0.3121], ["O", 0.3077, 0.9053, 0.2184], ["O", 0.5501, 0.4374, 0.3141], ["Si", 0.584, 0.8968, 0.3752], ["Si", 0.1017, 0.5226, 0.2228], ["O", 0.2952, 0.5547, 0.4655], ["Lu", 0.0288, 0.0509, 0.1356], ["Si", 0.3987, 0.0223, 0.4797], ["O", 0.6341, 0.7909, 0.4362], ["O", 0.7739, 0.6909, 0.9653], ["O", 0.1166, 0.923, 0.0275], ["O", 0.7437, 0.9963, 0.101], ["O", 0.915, 0.5759, 0.667], ["Si", 0.0008, 0.4539, 0.0134], ["O", 0.2368, 0.9424, 0.7972], ["O", 0.5722, 0.5845, 0.4853], ["Si", 0.1092, 0.4161, 0.7997], ["Si", 0.8324, 0.4476, 0.4119], ["O", 0.9659, 0.765, 0.0413], ["O", 0.0797, 0.1262, 0.9582], ["O", 0.2952, 0.6632, 0.8826], ["O", 0.7459, 0.1522, 0.2646], ["Si", 0.6633, 0.0721, 0.7631], ["Si", 0.1962, 0.6131, 0.5391], ["O", 0.2169, 0.3473, 0.7963], ["Si", 0.4932, 0.3187, 0.2875], ["Si", 0.0828, 0.811, 0.0858], ["O", 0.4129, 0.2925, 0.8314], ["O", 0.0363, 0.3965, 0.6886], ["O", 0.9015, 0.1664, 0.539], ["O", 0.5659, 0.7514, 0.6368], ["O", 0.6273, 0.9492, 0.7227], ["O", 0.3769, 0.0741, 0.8293], ["O", 0.1668, 0.7159, 0.0898], ["O", 0.1205, 0.7614, 0.8157], ["Si", 0.6844, 0.0494, 0.214], ["Si", 0.9688, 0.8855, 0.3166], ["O", 0.3501, 0.7083, 0.2983], ["O", 0.9222, 0.0037, 0.282], ["O", 0.4272, 0.1574, 0.5304], ["O", 0.7145, 0.4271, 0.4525], ["O", 0.8655, 0.3525, 0.3138], ["Si", 0.4824, 0.1513, 0.1074], ["O", 0.918, 0.4243, 0.5087], ["Si", 0.9661, 0.3362, 0.2256], ["Lu", 0.8761, 0.1591, 0.3633], ["O", 0.039, 0.3802, 0.9072], ["Si", 0.8804, 0.6666, 0.0341], ["O", 0.1056, 0.5009, 0.0844], ["Si", 0.6292, 0.6975, 0.529], ["O", 0.028, 0.9558, 0.8264], ["O", 0.9004, 0.0575, 0.9787], ["O", 0.9326, 0.7638, 0.576], ["O", 0.7924, 0.8908, 0.9091], ["Si", 0.8506, 0.6866, 0.6394], ["O", 0.3532, 0.8906, 0.4365], ["O", 0.2223, 0.5547, 0.2523], ["Si", 0.3531, 0.97, 0.7392], ["O", 0.3883, 0.316, 0.3698], ["O", 0.9868, 0.2071, 0.2278], ["O", 0.5056, 0.1564, 0.9749], ["O", 0.0216, 0.6191, 0.2617], ["Si", 0.7445, 0.7749, 0.8688], ["O", 0.234, 0.6566, 0.6619], ["O", 0.0546, 0.8662, 0.2153], ["Lu", 0.2383, 0.0668, 0.9823], ["O", 0.8909, 0.7805, 0.3212], ["O", 0.3484, 0.9997, 0.6106], ["Si", 0.8793, 0.1011, 0.6501], ["O", 0.3721, 0.0843, 0.1259], ["O", 0.0199, 0.9043, 0.4402], ["O", 0.1875, 0.079, 0.1825], ["Si", 0.4683, 0.2599, 0.4661], ["O", 0.3408, 0.0754, 0.3584], ["O", 0.0639, 0.4091, 0.2757], ["Si", 0.3035, 0.3299, 0.8995], ["O", 0.4379, 0.8736, 0.7664]]}, "run_times": ["r²SCAN and HSE06 on the channel's crystal in our DFT code (4 atoms): 11 s on 16 vCPUs (Intel Xeon).", "melt, quench and vibrations of the glass with PET-MAD, 6 runs (115 atoms): 2,272 to 2,447 s each on 4 vCPUs (AMD EPYC).", "r²SCAN relaxation of the glass in our DFT code, 6 runs (115 atoms): 280 to 426 s each on 16 vCPUs (AMD EPYC, Intel Xeon).", "levels of the glass in our DFT code, once with HSE06 and twice with dielectric-dependent PBE0, 6 runs (115 atoms): 407 to 612 s each on 16 vCPUs (AMD EPYC, Intel Xeon).", "melt and quench of the insulator on the channel with PET-MAD, 10 runs (295 atoms): 1,513 to 5,399 s each on 16 vCPUs (AMD EPYC).", "r²SCAN relaxation of the stack in our DFT code, 10 runs (385 atoms): 357 to 681 s each on 16 vCPUs (AMD EPYC, Intel Xeon)."]}